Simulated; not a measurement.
{"step": "Ir(MeCp)(chd)* → Ir(cyclo[C(CH2)CHCHCHCH])(chd)* + H*", "covered_by": "NH*, 6 in the cell, or 3.7 a nm²", "abbreviations": {"MeCp": "methylcyclopentadienyl, C6H7", "chd": "1,3-cyclohexadiene, C6H8"}, "face": "Ir(111)", "about": "Part of a network of reactions for the thermal atomic layer deposition of Ir on itself. The slab was cut from the crystal at rev-vdW-DF2's lattice (a = 3.859 Å), and is 11.1 Å thick, with its lowest 67% of atoms held. In rev-vdW-DF2's tests of this slab with Cl, CO and an adatom, a finer k-mesh than the energies' moved an energy of adsorption by up to 0.02 eV (1.0%), a wider cell (where the site was the same) by 0.05 eV (2.3%), and more held layers by 0.06 eV (2.9%), where the percentages are of those energies' mean size.", "method": "Plane-wave PAW DFT in our DFT code. rev-vdW-DF2 made the structures and vibrations, from starts that learned potentials proposed, and r²SCAN+rVV10, optB88-vdW and RPBE are single points on those structures. optB88-vdW is close kin to rev-vdW-DF2, so their agreement shows little. RPBE has no dispersion, so it binds large fragments too weakly, to the slab and to each other. A star marks what is adsorbed. Energies are electronic, with no zero-point energy unless they say so. PET-MAD ran with D3 dispersion. The slab is Ir150, with its lowest 100 atoms held, in a cell of 1.61 nm² by 32.5 Å, with a dipole correction. Its k-mesh is 2×2 shifted for structures and 3×3 shifted for energies, which are extrapolated from a Gaussian smearing of 0.2 eV. Each energy had a search for lower electronic states. rev-vdW-DF2's also tested for a magnet, and the other methods have spin only where it found one. In a bond or a structure the slab's atoms are marked (s) and the layer's (l), and z is from the slab's highest atom under the layer alone. Atoms count as bonded within 1.22 times the sum of their covalent radii plus 0.1 Å, and hollows of different stacking aren't told apart. Wavenumbers are with the slab held still, so by the reduced mass the stretch of a bond to one of its atoms is too low, by up to about half where that atom is much the lighter. The layer is held still too, so the stretch of a heavy atom's bond to one of its light atoms can be several times too low. The layer's copies are spectators, and whatever the equation names is added to them. Every structure has that same count, which stay whole on the slab but are arranged anew, and its energy is taken against the layer alone, as its own search arranged it, which needn't be the lowest way. What is added can squeeze the spectators into the rest of a small cell, which can cost more than on a wide face at this coverage. Only a metal atom that is added, bare or in a complex, may bond to spectators, and not if one of its ligands is their like. Any other bond to one counts as another species, and so as another step. Whether such a layer would form, or last at a process's temperature, isn't tested here. Each reactant and product is at its lowest found, in a cell of its own with the whole layer. But Ir(MeCp)(chd)* was sought by landing the free molecule, so a lower form may lie behind a barrier. A path may pass through such a form, and the values still count from the given one.", "the_layer_alone_in_rev-vdW-DF2": {"copies_by_their_bonds": {"N to 3 Ir": 6}}, "search": "The learned potential PET-MAD began 18 scans and 40 guesses with the bonds half made, tried tops in 80 further arrangements of the spectators, and refined the lowest. DFT tried 3 of its lowest paths, and a lower one may exist. Moves between sites, of the spectators too, are taken to be faster than the step.", "known_errors": ["Against 15 barriers of small molecules on Ru, Rh, Ir and NiAl, derived from measurements (three are those of functionals that match molecular beams, one of them RPBE), the mean absolute error was 0.41 eV (46% of the mean size) in rev-vdW-DF2, 0.50 (55%) in r²SCAN+rVV10, 0.35 (39%) in optB88-vdW and 0.16 (18%) in RPBE. On average rev-vdW-DF2 put the 7 from the gas 0.56 eV (77%) too low, the 5 splittings on the surface 0.29 eV (31%) too low and the 3 recombinations 0.28 eV (22%) too high. In rev-vdW-DF2, 29 differences between them of over 0.2 eV (0.87 on average) were 58% off, and 86% had the right sign. So rev-vdW-DF2 missed our pass mark (0.2 eV and 25%, with differences under 50% off and 85% right in sign). RPBE met it. Trends between faces are barely tested. No measured case had a halogen, a precursor or a large ligand, or was on Mo or a silicide.", "In all 26 whole reactions that were checked against tabulated enthalpies (of metal halides, carbonyls and RuO₄), all four methods put the way from the gaseous precursor to the film too far uphill, by a mean 1.6 to 1.9 eV a molecule (47% to 57% of the mean size). Their spread doesn't show this error, and how it's shared among the steps is unknown.", "That check is of clean faces. Among spectators only two values were checked, water's binding among O on Ru and CO's barrier to burning among O on Rh (with 0.44 of a layer, against the measured 0.5), and the mean absolute error was 0.18 eV (20% of the mean size) in rev-vdW-DF2, 0.33 (37%) in r²SCAN+rVV10, 0.18 (21%) in optB88-vdW and 0.27 (30%) in RPBE. These are too few for a pass.", "A lower arrangement may exist. A fragment that is no step's reactant has seldom had such a start.", "Of 161 random states and tops on covered faces, a search twice as long from another seed found one lower by over 0.1 eV for 29 (18%), by 1.12 eV at most, and only a higher one for 25. It found one for 1 of the 2 that had none.", "In 14 random cases with no spin in the narrower cells, VASP's r²SCAN+rVV10 gave the saddles' heights over their two ends within 0.008 eV of this program's on average (1.0% of their mean size), and 0.04 eV at worst."], "outcome": "The top is a saddle that was converged on DFT's forces, with a negative curvature along its mode. DFT relaxations from its two sides gave the structures before and after it. Those could stop at 0.05 eV/Å, so either may be a shelf and no true minimum.", "top_above_the_reactants_eV": {"covered": {"rev-vdW-DF2": 1.11, "r²SCAN+rVV10": 1.03, "optB88-vdW": 1.28, "RPBE": 1.31, "range": "0.28 eV, 24% of their mean size (0.25 eV without RPBE)"}, "clean": {"rev-vdW-DF2": 0.6, "r²SCAN+rVV10": 0.62, "optB88-vdW": 0.71, "RPBE": 0.58}}, "top_above_the_free_molecule_eV": {"covered": {"rev-vdW-DF2": 0.17, "r²SCAN+rVV10": -0.14, "optB88-vdW": 0.14, "RPBE": 1.67, "range": "1.81 eV, 342% of their mean size (0.31 eV without RPBE)", "signs": "differ"}, "clean": {"rev-vdW-DF2": -0.58, "r²SCAN+rVV10": -0.95, "optB88-vdW": -0.55, "RPBE": 1.11}}, "rise_of_the_top_from_the_clean_face_eV": {"rev-vdW-DF2": 0.74, "r²SCAN+rVV10": 0.8, "optB88-vdW": 0.69, "RPBE": 0.56, "range": "0.24 eV, 34% of their mean size (0.11 eV without RPBE)", "signs": "agree"}, "rates": {"about": "By transition-state theory, at kT/h over the highest in free energy of the top and the two sides, with no tunnelling, diffusion or count of equivalent paths. Where two fragments meet, a constant is per site, and is to be multiplied by both coverages. The adsorbate's atoms vibrate harmonically on a rigid slab, with imaginary modes and those under 50 cm⁻¹ raised to that, which understates the entropy of what is loosely bound. They leave out the layer's own vibrations and the entropy of its arrangements. The products apart have no energy here, so no rise to them is counted.", "°C": [200, 300, 400], "forward": {"rev-vdW-DF2_zero_point_change_to_the_top_eV": -0.14, "rev-vdW-DF2_prefactor_over_the_top_at_300_°C_per_s": "3.2e+12", "log10_rate_constant_per_s": {"rev-vdW-DF2": [2.2, 4.0, 5.3], "r²SCAN+rVV10": [3.0, 4.7, 5.9], "optB88-vdW": [0.4, 2.5, 4.1], "RPBE": [0.0, 2.3, 3.8], "range": [3.0, 2.4, 2.1], "range_without_RPBE": [2.6, 2.2, 1.8]}}, "from_the_gas": {"about": "Of an ideal gas that is trapped at every collision, and then either leaves or takes this step, on 15 sites a nm². It assumes a free way to where the path begins, which may be a ready hole in the layer, so the real chance may be orders of magnitude lower.", "collisions_per_site_and_s_at_10_Pa": [4300.0, 3900.0, 3600.0], "log10_chance_per_collision_if_the_way_in_is_free": {"rev-vdW-DF2": [-6.2, -6.0, -5.7], "r²SCAN+rVV10": [-2.9, -3.2, -3.4], "optB88-vdW": [-5.9, -5.7, -5.5], "RPBE": [-22.2, -19.2, -17.0], "range": [19.3, 16.0, 13.6], "range_without_RPBE": [3.3, 2.8, 2.3]}}}, "in_rev-vdW-DF2": {"apart": {"Ir(MeCp)(chd)*": "no bond to the slab"}, "along_the_path": {"before": {"eV_against_the_top_on_the_structures_mesh": -0.73, "parting_C2–H3_Å": 1.11, "bonded": "no bond to the slab"}, "top": {"eV_against_the_top_on_the_structures_mesh": 0.0, "parting_C2–H3_Å": 1.46, "bonded": "C to 1 Ir; H to 1 Ir"}, "after": {"eV_against_the_top_on_the_structures_mesh": -0.49, "parting_C2–H3_Å": 2.2, "bonded": "C to 1 Ir; H to 2 Ir"}}, "at_the_top": {"bonds_to_the_slab_Å": {"C2–Ir(s)": [2.38], "H3–Ir(s)": [1.71]}, "own_bonds_Å": {"Ir1–C6": 2.29, "C2–C6": 1.47, "Ir1–C7": 2.21, "C6–C7": 1.44, "Ir1–C9": 2.2, "C7–C9": 1.44, "Ir1–C11": 2.21, "C9–C11": 1.44, "Ir1–C13": 2.31, "C6–C13": 1.44, "C11–C13": 1.44, "Ir1–C15": 2.12, "Ir1–C17": 2.13, "C15–C17": 1.44, "Ir1–C19": 2.15, "C17–C19": 1.44, "C19–C21": 1.52, "C21–C24": 1.54, "Ir1–C27": 2.14, "C15–C27": 1.45, "C24–C27": 1.52}, "bader_charge_e": 0.07, "bader_charges_e": {"Ir1": 0.49, "C2": -0.1, "C6": -0.05, "C7": -0.12, "C9": -0.1, "C11": -0.09, "C13": -0.11, "C15": -0.11, "C17": -0.11, "C19": -0.08, "C21": 0.06, "C24": 0.06, "C27": -0.07}, "work_function_eV": {"the_layer_alone": 4.24, "with_it": 3.89}, "wavenumbers_cm-1": "911i 21 26 43 49 52 65 107 122 136 154 252 292 319 333 362 391 407 414 445 509 513 535 583 607 627 679 740 776 790 793 810 819 838 840 850 857 864 879 907 926 989 992 996 1010 1012 1021 1037 1044 1081 1090 1121 1164 1212 1217 1224 1238 1294 1308 1323 1341 1364 1378 1383 1393 1400 1432 1447 1449 1701 2898 2913 2953 2953 2973 3026 3030 3043 3072 3086 3129 3133 3142 3153", "to_the_nearest_spectators_Å": ["H12–H(l) 2.93", "H3–N(l) 3.14", "H4–N(l) 3.43"], "structure_Å": "Ir1 0.00 0.00 4.85; C2 0.20 -2.32 2.37; H3 1.22 -2.46 1.34; H4 -0.75 -2.86 2.43; H5 0.95 -2.88 2.95; C6 0.12 -0.90 2.75; C7 1.23 -0.03 3.02; H8 2.28 -0.32 3.01; C9 0.74 1.31 3.24; H10 1.34 2.20 3.39; C11 -0.69 1.24 3.16; H12 -1.37 2.08 3.27; C13 -1.07 -0.10 2.80; H14 -2.09 -0.47 2.71; C15 0.18 -1.33 6.50; H16 0.24 -2.41 6.36; C17 -1.08 -0.64 6.57; H18 -2.03 -1.17 6.48; C19 -0.95 0.80 6.61; H20 -1.87 1.37 6.45; C21 0.05 1.45 7.55; H22 0.17 2.50 7.27; H23 -0.35 1.44 8.58; C24 1.40 0.71 7.48; H25 2.20 1.39 7.17; H26 1.69 0.32 8.47; C27 1.31 -0.43 6.49; H28 2.28 -0.89 6.22; Ir(s) 0.15 -2.43 0.00; H(l) -3.91 3.10 2.22; N(l) 4.27 -3.23 1.24; N(l) -3.94 -3.20 1.23"}}, "notes": ["Ir(MeCp)(chd)* is bound differently on the clean face (C to 1 Ir), so the two faces' values are of unlike states.", "In RPBE the reactant lies above the free molecule at this structure, so barriers and rates from that state mean little there."], "doubts": ["The barrier to getting through the layer from the gas has no estimate here, and may be what limits this step."], "run_times": ["a search for a fragment's layers with the learned potential PET-MAD (200 atoms): 5,851 s on 16 vCPUs (AMD EPYC).", "anneals by molecular dynamics, and relaxations with a learned potential, and not DFT (162 atoms): 202 s on one shared H100.", "relaxations with a learned potential, and not DFT (162 atoms): 1 s on one shared H100.", "rev-vdW-DF2 relaxation of a slab in our DFT code, 5 runs (162 atoms): 219 to 295 s each on 16 vCPUs (AMD EPYC).", "a run of our DFT code that needed more memory, 3 runs (162 to 190 atoms): 325 to 349 s each on 16 vCPUs (AMD EPYC).", "rev-vdW-DF2 single point on a slab in our DFT code, with a search for lower electronic states, 3 runs (162 to 190 atoms): 862 to 1,387 s each on 32 vCPUs (AMD EPYC).", "a search for a fragment's poses with the learned potential PET-MAD (178 atoms): 1,003 s on 16 vCPUs (AMD EPYC).", "a search for a step's saddles with the learned potential PET-MAD, 2 runs (178 to 190 atoms): 1,035 to 2,864 s each on 16 vCPUs (AMD EPYC, Intel Xeon).", "a search for a fragment's poses among spectators with the learned potential PET-MAD (190 atoms): 572 s on 16 vCPUs (AMD EPYC).", "rev-vdW-DF2 search for a saddle and its ends in our DFT code, with the learned potential PET-MAD choosing the steps (190 atoms): 5,226 s on 16 vCPUs (AMD EPYC).", "r²SCAN+rVV10 single point on a slab in our DFT code, with a search for lower electronic states, 2 runs (162 to 190 atoms): 1,064 to 1,706 s each on 16 vCPUs (AMD EPYC, Intel Xeon).", "optB88-vdW single point on a slab in our DFT code, with a search for lower electronic states, 2 runs (162 to 190 atoms): 295 to 512 s each on 16 vCPUs (AMD EPYC, Intel Xeon).", "RPBE single point on a slab in our DFT code, with a search for lower electronic states, 2 runs (162 to 190 atoms): 230 to 247 s each on 16 vCPUs (AMD EPYC, Intel Xeon).", "rev-vdW-DF2 single point on a slab in our DFT code, with a search for lower electronic states (162 atoms): 137 s on 16 vCPUs (AMD EPYC).", "rev-vdW-DF2 force constants of an adsorbate by finite differences in our DFT code, 5 runs (190 atoms): 2,115 to 4,892 s each on 16 vCPUs (AMD EPYC, Intel Xeon)."]}